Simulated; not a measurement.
{"step": "Ru(CH3)Cp(CO)2* → Ru(CH3)(CO)2* + (Cp)*", "abbreviations": {"Cp": "cyclopentadienyl, C5H5"}, "face": "Ru(0001)", "about": "Part of a network of reactions for the thermal atomic layer deposition of Ru on itself. The slab was cut from the crystal at rev-vdW-DF2's lattice (a = 2.711, c = 4.276 Å), and is 6.4 Å thick, with its lowest 50% of atoms held. In rev-vdW-DF2's tests of this slab with Cl, CO and an adatom, a finer k-mesh than the energies' moved an energy of adsorption by up to 0.01 eV (0.5%), a wider cell (where the site was the same) by 0.01 eV (0.6%), and more held layers by 0.07 eV (3.3%), where the percentages are of those energies' mean size.", "method": "Plane-wave PAW DFT in our DFT code. rev-vdW-DF2 made the structures and vibrations, from starts that learned potentials proposed, and r²SCAN+rVV10, optB88-vdW and RPBE are single points on those structures. optB88-vdW is close kin to rev-vdW-DF2, so their agreement shows little, and RPBE has no dispersion, so it binds large fragments too weakly. A star marks what is adsorbed. Each fragment is alone in its cell on a clean face, where a film that grows is crowded and rough. Energies are electronic, with no zero-point energy unless they say so. The slab is Ru100, with its lowest 50 atoms held, in a cell of 1.59 nm² by 25 Å, with a dipole correction. Its k-mesh is 2×2 shifted for structures and 3×3 shifted for energies, which are extrapolated from a Gaussian smearing of 0.2 eV. Each energy had a search for lower electronic states. rev-vdW-DF2's also tested for a magnet, and the other methods have spin only where it found one. Wavenumbers are with the slab held still, so by the reduced mass the stretch of a bond to one of its atoms is too low, by up to about half where that atom is much the lighter. Reactants and products are each at their lowest found, and apart, from runs that aren't among those timed here. For a metal complex that any cycle doses, a whole silane, H2, O2, O3 and N2O, that is only among the forms in which it lands from the gas. Free molecules and solids were relaxed in rev-vdW-DF2 too, in cells and meshes of their own, and each method has one cutoff for them and the slab. Atoms count as bonded within 1.22 times the sum of their covalent radii plus 0.1 Å, and hollows of different stacking aren't told apart.", "search": "The learned potential PET-MAD began 32 scans, and refined the lowest. Another learned potential climbed from 32 copies of the lowest tops. DFT tried 2 of the lowest paths, and a lower one may exist. Moves between sites and conformers are taken to be faster than the step. One calculator jumped between all these structures, which is the likely cause of any warning on its trajectory's energy.", "known_errors": ["Against 15 barriers of small molecules on Ru, Rh, Ir and NiAl, derived from measurements (three are those of functionals that match molecular beams, one of them RPBE), the mean absolute error was 0.41 eV (46% of the mean size) in rev-vdW-DF2, 0.50 (55%) in r²SCAN+rVV10, 0.35 (39%) in optB88-vdW and 0.16 (18%) in RPBE. On average rev-vdW-DF2 put the 7 from the gas 0.56 eV (77%) too low, the 5 splittings on the surface 0.29 eV (31%) too low and the 3 recombinations 0.28 eV (22%) too high. In rev-vdW-DF2, 29 differences between them of over 0.2 eV (0.87 on average) were 58% off, and 86% had the right sign. So rev-vdW-DF2 missed our pass mark (0.2 eV and 25%, with differences under 50% off and 85% right in sign). RPBE met it. Trends between faces are barely tested. No measured case had a halogen, a precursor or a large ligand, or was on Mo or a silicide.", "In all 26 whole reactions that were checked against tabulated enthalpies (of metal halides, carbonyls and RuO₄), all four methods put the way from the gaseous precursor to the film too far uphill, by a mean 1.6 to 1.9 eV a molecule (47% to 57% of the mean size). Their spread doesn't show this error, and how it's shared among the steps is unknown.", "A random 162 steps were searched again on PET-MAD alone, about three times as hard and from another seed. In rev-vdW-DF2 its top was over 0.1 eV lower (about 14% of a typical barrier) in 24, and that much higher in 11. Only 10 of the lower ones were converged saddles that lead to the products, and those were at most 0.5 eV lower.", "As a test of the program alone, VASP made r²SCAN+rVV10 single points on the same structures for 1099 steps of smaller fragments without spin. Its barriers differed from our DFT code's by a mean 0.004 eV (0.6% of their mean size), and by at most 0.03."], "outcome": "The top is a saddle that was converged on DFT's forces, with a negative curvature along its mode. DFT relaxations from its two sides gave the structures before and after it. Those could stop at 0.05 eV/Å, so either may be a shelf and no true minimum. It's the highest point of a path of several stages, not all of which DFT followed. The reactants are still whole on both sides of this saddle, so it only changes how they're bound. A further search went on from there towards the products, and its top lies 0.90 eV lower in rev-vdW-DF2.", "top_above_the_reactants_eV": {"r²SCAN+rVV10": 0.82, "optB88-vdW": 0.68, "RPBE": 0.8}, "top_above_the_free_molecule_eV": {"r²SCAN+rVV10": -2.52, "optB88-vdW": -1.97, "RPBE": 0.38, "signs": "differ, but only by RPBE's"}, "reaction_energy_eV": {"rev-vdW-DF2": -0.98, "r²SCAN+rVV10": -1.06, "optB88-vdW": -0.91, "RPBE": -0.8, "range": "0.26 eV, 28% of their mean size (0.15 eV without RPBE)", "signs": "agree"}, "rates": {"about": "By transition-state theory, at kT/h over the highest in free energy of the top and the two sides, with no tunnelling, diffusion or count of equivalent paths. Where two fragments meet, a constant is per site, and is to be multiplied by both coverages. The adsorbate's atoms vibrate harmonically on a rigid slab, with imaginary modes and those under 50 cm⁻¹ raised to that, which understates the entropy of what is loosely bound.", "°C": [200, 300, 400], "forward": {"rev-vdW-DF2_zero_point_change_to_the_top_eV": -0.08, "rev-vdW-DF2_prefactor_over_the_top_at_300_°C_per_s": "1.2e+13", "log10_rate_constant_per_s": {"rev-vdW-DF2": [6.0, 7.3, 8.2], "r²SCAN+rVV10": [5.2, 6.6, 7.6], "optB88-vdW": [6.6, 7.8, 8.7], "RPBE": [5.4, 6.8, 7.8], "range": [1.4, 1.2, 1.1], "range_without_RPBE": [1.4, 1.2, 1.1]}}, "backward": {"rev-vdW-DF2_zero_point_change_to_the_top_eV": 0.05, "rev-vdW-DF2_prefactor_over_the_top_at_300_°C_per_s": "2.3e+12", "log10_rate_constant_per_s": {"rev-vdW-DF2": [-6.5, -3.2, -0.9], "r²SCAN+rVV10": [-8.1, -4.6, -2.1], "optB88-vdW": [-5.0, -2.0, 0.1], "RPBE": [-5.1, -2.1, 0.0], "range": [3.1, 2.6, 2.2], "range_without_RPBE": [3.1, 2.6, 2.2]}}, "from_the_gas": {"about": "Of an ideal gas that is trapped at every collision, and then either leaves or takes this step, on 15 sites a nm².", "collisions_per_site_and_s_at_10_Pa": [5200.0, 4800.0, 4400.0], "log10_chance_per_collision": {"rev-vdW-DF2": [0.0, 0.0, 0.0], "r²SCAN+rVV10": [0.0, 0.0, 0.0], "optB88-vdW": [0.0, 0.0, 0.0], "RPBE": [-9.4, -8.8, -8.3], "range": [9.4, 8.8, 8.3], "range_without_RPBE": [0.0, 0.0, 0.0]}}}, "in_rev-vdW-DF2": {"apart": {"Ru(CH3)Cp(CO)2*": "Ru to 3 Ru; C to 3 Ru (×2); O to 1 Ru (×2)", "Ru(CH3)(CO)2*": "Ru to 3 Ru; C to 2 Ru; O to 1 Ru; C to 3 Ru", "(Cp)*": "C to 1 Ru (×5)"}, "along_the_path": {"before": {"eV_against_the_top_on_the_structures_mesh": -0.65, "parting_Ru1–C8_Å": 2.24, "bonded": "Ru to 3 Ru; C to 2 Ru; O to 1 Ru (×2); C to 3 Ru"}, "top": {"eV_against_the_top_on_the_structures_mesh": 0.0, "parting_Ru1–C8_Å": 2.17, "bonded": "Ru to 3 Ru; C to 1 Ru (×2); C to 3 Ru; O to 1 Ru"}, "after": {"eV_against_the_top_on_the_structures_mesh": -0.54, "parting_Ru1–C8_Å": 2.12, "bonded": "Ru to 4 Ru; C to 1 Ru (×3); C to 2 Ru; H to 1 Ru; C to 3 Ru; O to 1 Ru"}}, "at_the_top": {"bonds_to_the_slab_Å": {"Ru1–Ru(s)": [2.64, 2.69, 3.11], "C12–Ru(s)": [2.25], "C16–Ru(s)": [2.04, 2.37, 2.39], "O17–Ru(s)": [2.24], "C18–Ru(s)": [2.0]}, "own_bonds_Å": {"Ru1–C2": 2.17, "Ru1–C6": 2.25, "Ru1–C8": 2.17, "C6–C8": 1.45, "Ru1–C10": 2.52, "C8–C10": 1.42, "C10–C12": 1.46, "C6–C14": 1.41, "C12–C14": 1.47, "Ru1–C16": 2.07, "C16–O17": 1.24, "Ru1–C18": 2.01, "C18–O19": 1.21}, "bader_charge_e": -0.79, "bader_charges_e": {"Ru1": 0.63, "C2": -0.15, "C6": -0.1, "C8": -0.11, "C10": -0.08, "C12": -0.13, "C14": -0.09, "C16": 0.45, "O17": -1.07, "C18": 0.62, "O19": -1.11}, "work_function_eV": {"clean": 5.29, "with_it": 4.73}, "d_band_centre_of_the_bonded_atoms_when_clean_eV": -1.46, "largest_move_of_a_slab_atom_Å": 0.17, "wavenumbers_cm-1": "60i 39 48 70 75 101 140 155 173 179 190 201 205 254 270 320 353 362 375 421 470 477 527 562 574 720 740 785 789 792 802 810 858 878 938 964 1032 1034 1066 1182 1204 1265 1327 1371 1375 1403 1424 1430 1597 2827 2950 3003 3046 3052 3113 3135 3146", "structure_Å": "Ru1 0.00 0.00 2.25; C2 1.48 -0.38 3.78; H3 1.13 -1.18 4.44; H4 2.43 -0.68 3.31; H5 1.64 0.55 4.35; C6 -1.56 -0.63 3.74; H7 -1.28 -1.50 4.34; C8 -1.12 0.74 3.96; H9 -0.51 1.10 4.78; C10 -1.82 1.56 3.03; H11 -1.73 2.64 2.98; C12 -2.80 0.77 2.28; H13 -3.85 1.12 2.26; C14 -2.53 -0.61 2.72; H15 -3.13 -1.48 2.44; C16 0.76 -1.83 1.65; O17 0.65 -2.95 2.19; C18 1.18 1.57 1.85; O19 1.77 2.47 2.40; Ru(s) -0.79 -1.19 -0.02; Ru(s) 1.92 -1.18 0.11; Ru(s) 0.60 1.20 -0.02; Ru(s) -2.12 1.12 0.17; Ru(s) 0.58 -3.58 0.04"}}, "notes": ["Whatever has over nine atoms other than H is in a wider cell than the rest. Each energy is taken against its own cell's clean slab."], "doubts": ["Some of these results are doubtful; see the notes after them."], "notes_on_the_results": {"doubts": ["Ru(CH3)(CO)2* has a ligand that touches its Ru only by another atom than the usual C, which is 2.61 Å away.", "On PET-MAD the molecule broke as it landed in 16 of 112 tries, so it probably also has a faster way to split than this one."]}, "run_times": ["a search for a fragment's poses with the learned potential PET-MAD (119 atoms): 1,992 s on 16 vCPUs (Intel Xeon).", "a search for a step's saddles with the learned potential PET-MAD, 2 runs (119 atoms): 2,691 to 4,198 s each on 16 vCPUs (AMD EPYC, Intel Xeon).", "rev-vdW-DF2 search for a saddle and its ends in our DFT code, with the learned potential PET-MAD choosing the steps, 2 runs (119 atoms): 3,591 to 3,807 s each on 16 vCPUs (Intel Xeon).", "rev-vdW-DF2 relaxation of a slab in our DFT code (100 atoms): 82 s on 16 vCPUs (AMD EPYC).", "rev-vdW-DF2 single point on a slab in our DFT code, with a search for lower electronic states, 2 runs (100 atoms): 47 to 779 s each on 16 vCPUs (AMD EPYC).", "r²SCAN+rVV10 single point on a slab in our DFT code, with a search for lower electronic states, 2 runs (100 to 119 atoms): 266 to 894 s each on 16 vCPUs (AMD EPYC, Intel Xeon).", "optB88-vdW single point on a slab in our DFT code, with a search for lower electronic states, 2 runs (100 to 119 atoms): 78 to 186 s each on 16 vCPUs (AMD EPYC, Intel Xeon).", "RPBE single point on a slab in our DFT code, with a search for lower electronic states, 2 runs (100 to 119 atoms): 54 to 124 s each on 16 vCPUs (AMD EPYC, Intel Xeon).", "searches for saddles and their ends with a learned potential, and not DFT (119 atoms): 31 s on one shared H100.", "a run of our DFT code that needed more memory (119 atoms): 2,416 s on 16 vCPUs (Intel Xeon).", "rev-vdW-DF2 single point on a slab in our DFT code, with a search for lower electronic states (119 atoms): 802 s on 32 vCPUs (Intel Xeon).", "rev-vdW-DF2 force constants of an adsorbate by finite differences in our DFT code, 4 runs (119 atoms): 997 to 1,697 s each on 16 vCPUs (AMD EPYC, Intel Xeon)."]}